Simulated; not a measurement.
{"formula": "Ba3Te4O11", "space_group": "P-1", "property": "relaxed structure and formation energy", "method": {"name": "r²SCAN", "program": "our DFT code", "known_error": "On oxides and halides in our tests, it missed measured formation enthalpies by 0.07 eV per atom and volumes by 1% on average. Its competing phases and elements may have used any of our builds. Put on one zero, their energies agreed within 0.13 meV per atom in nine of ten, but about one magnetic run in fifty ended in another state."}, "notes": ["A learned potential took the relaxation's first steps, and DFT finished it. No distortion of lower symmetry was looked for, except any that an order of spins or orbitals brings, so the crystal may be unstable against one.", "The values with spin–orbit coupling rest on a further run, with no atom moved. All the others leave it out. In our tests on six compounds, our DFT code and VASP differed by 0.01 eV per atom on average in the coupling's effect on the formation energy.", "The hull is built from a list of measured and predicted phases of these elements, in the same method. Most of those were relaxed by a learned potential and then loosely by DFT, which in a few left the potential's cell as it was.", "A label such as Ba1 counts that element's sites, in the structure's order.", "The formation energy is relative to bcc Ba, trigonal Te and O₂ molecules.", "Our list of phases has no other structure of this formula, so none was compared.", "The gap in r²SCAN is typically 20 to 30% too narrow, by our tests."], "structure": {"cell": {"a": 7.948, "b": 9.518, "c": 10.079, "alpha": 97.93, "beta": 110.9, "gamma": 103.06}, "sites": [["Ba", "2i", 0.1416, 0.4089, 0.1767], ["Ba", "2i", 0.2839, 0.5432, 0.6269], ["Ba", "2i", 0.3097, 0.015, 0.1131], ["Te", "2i", 0.0497, 0.7596, 0.2829], ["Te", "2i", 0.0776, 0.8773, 0.7029], ["Te", "2i", 0.4391, 0.1935, 0.5387], ["Te", "2i", 0.4716, 0.3078, 0.943], ["O", "2i", 0.0039, 0.0573, 0.1535], ["O", "2i", 0.0581, 0.6771, 0.1082], ["O", "2i", 0.0657, 0.602, 0.3721], ["O", "2i", 0.1474, 0.2787, 0.4129], ["O", "2i", 0.2097, 0.7601, 0.8051], ["O", "2i", 0.264, 0.3518, 0.8104], ["O", "2i", 0.334, 0.8658, 0.3606], ["O", "2i", 0.4, 0.3156, 0.1], ["O", "2i", 0.405, 0.1023, 0.8787], ["O", "2i", 0.4612, 0.6075, 0.3608], ["O", "2i", 0.4817, 0.2069, 0.372]], "relaxed_in": "r²SCAN", "before_relaxation": {"source": "a measured one from the Crystallography Open Database", "space_group": "P-1", "cell": {"a": 7.888, "b": 9.425, "c": 9.976, "alpha": 97.8, "beta": 110.58, "gamma": 103.27}, "sites": [["Ba", "2i", 0.1444, 0.4061, 0.1771], ["Ba", "2i", 0.2823, 0.544, 0.6272], ["Ba", "2i", 0.3098, 0.0138, 0.1117], ["Te", "2i", 0.0511, 0.7598, 0.2831], ["Te", "2i", 0.082, 0.8803, 0.7015], ["Te", "2i", 0.4378, 0.1916, 0.5393], ["Te", "2i", 0.4724, 0.3102, 0.9405], ["O", "2i", 0.004, 0.0548, 0.1569], ["O", "2i", 0.063, 0.6837, 0.1073], ["O", "2i", 0.0671, 0.5992, 0.3688], ["O", "2i", 0.1381, 0.2783, 0.4142], ["O", "2i", 0.2181, 0.7683, 0.8081], ["O", "2i", 0.2633, 0.3559, 0.8126], ["O", "2i", 0.3356, 0.8693, 0.3642], ["O", "2i", 0.4025, 0.3153, 0.0993], ["O", "2i", 0.4052, 0.1041, 0.8736], ["O", "2i", 0.4642, 0.6109, 0.3574], ["O", "2i", 0.4761, 0.2093, 0.371]]}}, "values": {"formation_energy_eV_per_atom": -1.95, "energy_above_hull_meV_per_atom": 0, "cohesive_energy_eV_per_atom": 4.53, "band_gap_eV": 3.68, "gap_is_direct": false, "least_direct_gap_eV": 3.72, "density_g_per_cm3": 5.42, "volume_Å3_per_atom": 18.71, "magnetic_order": "none", "formation_energy_with_spin_orbit_eV_per_atom": -1.938, "band_gap_with_spin_orbit_eV": 3.66, "least_direct_gap_with_spin_orbit_eV": 3.69, "dimensions_of_bonding": 3, "is_polar": false, "nearest_neighbours_Å": {"Te–O": 1.84, "Ba–O": 2.64}, "neighbours": {"Ba1": "8 O at 2.64 to 3.22 Å [1 more O at 3.81 Å]", "Ba2": "8 O at 2.67 to 2.87 Å [1 more O at 3.51 Å]", "Ba3": "9 O at 2.65 to 3.38 Å [1 more O at 3.66 Å]", "Te1": "4 O (2 at 1.86, 1 at 2.06 and 1 at 2.25 Å)", "Te2, Te3 and Te4": "3 O at 1.84 to 1.98 Å [TeO₃ trigonal pyramid]", "O1, O2 and O5": "1 Te at 1.86 to 1.87 Å and 3 Ba (2 at 2.64 to 2.97 and 1 at 3.22 to 3.38 Å)", "O3 and O8": "1 Te at 1.86 Å and 3 Ba at 2.72 to 2.87 Å", "O4, O9, O10 and O11": "1 Te at 1.84 to 1.90 Å and 2 Ba at 2.64 to 2.89 Å", "O6": "2 Te at 1.89 and 2.25 Å (133° apart) and 1 Ba at 2.79 Å", "O7": "2 Te at 1.98 and 2.06 Å (133° apart) and 1 Ba at 3.01 Å"}, "shortest_distances_of_other_pairs_Å": {"Ba–Te": 3.49}, "lowest_mixture_of_other_formulas": [{"formula": "BaTeO3", "space_group": "P2_1/m", "share_of_atoms": 0.694, "formation_energy_eV_per_atom": -2.097, "structure_is_from": "the Materials Project"}, {"formula": "BaTe3O7", "space_group": "P2_1/c", "share_of_atoms": 0.306, "formation_energy_eV_per_atom": -1.562, "structure_is_from": "the Materials Project"}], "energy_above_that_mixture_meV_per_atom": -16}, "measured": ["Measured at an unlisted temperature: a = 7.888 Å, b = 9.425 Å, c = 9.976 Å, α = 97.80°, β = 110.58° and γ = 103.27° (Acta Crystallographica C 39, 320, 1983; COD 2020149). The relaxed volume is 2.6% larger. In the measured cell, the relaxed fractional coordinates put every atom within 0.09 Å of its measured place.", "Measured: volume 18.23 Å³/atom (diffraction)."], "notes_on_the_results": {"notes": ["Through its 8 O, Ba1 shares faces with 1 Ba and 1 Te, edges with 5 Ba and 1 Te, and corners with 1 Ba and 3 Te. Through its 8 O, Ba2 shares edges with 5 Ba and 1 Te, and corners with 1 Ba and 7 Te. Through its 9 O, Ba3 shares a face with 1 Ba, edges with 4 Ba and 3 Te, and corners with 2 Ba and 4 Te. Through its 3 to 4 O, each Te shares a face with 0 to 1 Ba, edges with 0 to 3 Ba, and corners with 2 to 5 Ba and 0 to 2 Te (Te–O–Te 133°).", "The relaxed crystal is itself among the listed phases, one from the Materials Project, and the Materials Project or the COD lists a sample in its space group.", "No moments survive from a start with parallel spins.", "The band gap is indirect, from a point near k = (0.2, −0.42, 0.4) to a point near k = (0, 0.33, −0.25). At their nearest, the two edges' k-points lie 0.22 Å⁻¹ apart. The least direct gap lies at a point near k = (0.07, 0.39, −0.38). Here k is in the reciprocal axes of the conventional cell."]}, "run_times": {"relaxation_and_ground_state": ["The learned potential PET-MAD, first guess at the structure, which DFT may not use (36 atoms): 13 s on 4 vCPUs (AMD EPYC).", "Our DFT code, r²SCAN single point, 3 runs (36 atoms): from 35 s (12 k-points) to 2.8 min (72 k-points) on 4 vCPUs (Intel Xeon), summing to 4.5 min.", "Our DFT code, r²SCAN relaxation (36 atoms, 18 k-points, 10 steps): 27 s on 16 vCPUs (AMD EPYC).", "Our DFT code, r²SCAN single point with band energies, 2 runs (36 atoms, 18 k-points): 3 s (bands at 30 k-points) and 4 s (bands at 77 k-points) on one H100 GPU.", "Our DFT code, r²SCAN single point with band energies, 2 runs (36 atoms, 18 k-points): 62 s (bands at 15 k-points) and 67 s (bands at 53 k-points) on 4 vCPUs (AMD EPYC 9R45).", "Our DFT code, r²SCAN+SOC single point with band energies (36 atoms, 12 k-points, bands at 16 k-points): 4 s on one H100 GPU.", "Together these used 35 vCPU-minutes and 11 s of an H100."]}}